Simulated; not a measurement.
{"formula": "V2Br5Cl", "space_group": "P1", "property": "band gap", "method": {"name": "HSE06, without phonons or spin–orbit coupling", "program": "dft", "known_error": "In our tests on 44 magnetic insulators of 3d metals, HSE06 missed the measured gap, mostly an edge of absorption, by 0.7 eV on average, and was usually too wide."}, "notes": ["Whether the gap is direct is judged in the zone of the magnetic cell, which is twice as large as the crystal's primitive cell and folds its bands.", "Excitations within a partly filled d shell can absorb light far below this gap.", "The remaining notes are on the crystal's structure and ground state.", "r²SCAN+U+rVV10 can choose the wrong magnetic order, or give one to a crystal that really has none.", "With a U, an order of the d orbitals can distort a crystal far more than it really does."], "values": {"band_gap_eV": 2.56, "gap_type": "indirect", "least_direct_gap_eV": 2.63, "sizes_of_the_largest_moments_within_atomic_spheres_μB": {"V": 1.77}}, "structure": {"cell": {"a": 6.198, "b": 6.395, "c": 6.448, "alpha": 119.57, "beta": 90.33, "gamma": 90.51}, "sites": [["V", "1a", 0, 0, 0], ["V", "1a", 0.486, 0.0002, 0.0002], ["Br", "1a", 0.2376, 0.318, 0.3132], ["Br", "1a", 0.243, 0.0053, 0.687], ["Br", "1a", 0.7373, 0.3097, 0.9991], ["Br", "1a", 0.7419, 0.9948, 0.306], ["Br", "1a", 0.7495, 0.6891, 0.6941], ["Cl", "1a", 0.2483, 0.7095, 0.9997]], "relaxed_in": "r²SCAN+U+rVV10 (U = 1 eV on V)", "starting_structure": "a calculated one from the Open Quantum Materials Database"}, "ground_state": {"method": "r²SCAN+U+rVV10", "program": "dft", "energy_above_hull_meV_per_atom": 40, "band_gap_eV": 1.35, "magnetic_order": "antiferromagnetic"}, "notes_on_the_results": {"notes": ["The remaining notes are on the crystal's structure and ground state.", "The crystal's relaxation began in space group Amm2 with 8 atoms in the primitive cell, and didn't keep that symmetry.", "Against the structure on which the magnetic orders were first compared, the lowest one's relaxation shifts atoms by up to 0.07 Å."]}, "run_times": {"this_property": ["HSE06 single point with band energies (16 atoms, 24 k-points, bands at 5 k-points, spin-polarised): 66 s on 32 vCPUs (Intel Xeon)."]}}